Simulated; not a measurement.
{"formula": "Cu2CdGeTe3Se", "space_group": "I-42m", "property": "random alloy", "of": {"alloy": "Cu2CdGe(Te1-xSex)4", "x": 0.25}, "method": {"name": "r²SCAN+rVV10 on a special quasirandom cell of 80 atoms, at 0 K and without the entropy of mixing; the gap is HSE06's without spin–orbit coupling, self-consistent on one k-point, plus what a dense mesh adds in the end members, and with degenerate band edges averaged", "program": "The DFT code, and icet 4.0 for the arrangement", "known_error": "In our tests on 80 compounds of Cu or Ag, HSE06 missed the measured gap by 0.35 eV on average, and was usually too narrow; in 15 alloys, mostly of tetrahedral semiconductors, its bowing was 0.2 eV off on average."}, "notes": ["The distances are means over each shared site's 4 nearest atoms.", "The formation energy is relative to fcc Cu, hcp Cd, diamond Ge, trigonal Te and trigonal Se.", "Coordinates of k are in the reciprocal axes of the conventional cell."], "structure": {"cell": {"a": 6.048, "c": 11.701}, "sites": [["Cu", "4d", 0, 0.5, 0.25], ["Cd", "2a", 0, 0, 0], ["Ge", "2b", 0, 0, 0.5], [{"Te": 0.75, "Se": 0.25}, "8i", 0.2349, 0.2349, 0.3627]], "relaxed_in": "r²SCAN+rVV10", "starting_structure": "one between the relaxed Cu2CdGeTe4 and Cu2CdGeSe4, both begun in the structure of Cu2CdGeTe4, which is a calculated one from the Materials Project"}, "values": {"band_gap_eV": 0.73, "band_gap_with_spin_orbit_eV": 0.55, "gap_type": "direct", "valence_top_at": "Γ", "conduction_bottom_at": "Γ", "gaps_to_the_conduction_edge_at_other_points_eV": {"zone-boundary point k = (0.5, 0.5, 0)": 0.8}, "bowing_at_this_x_eV": 0.25, "bowing_with_spin_orbit_eV": 0.45, "end_members_gaps_in_this_structure_eV": {"Cu2CdGeTe4": 0.68, "Cu2CdGeSe4": 0.88}, "mixing_energy_meV_per_atom": 10.3, "interaction_parameter_eV_per_shared_site": 0.11, "formation_energy_eV_per_atom": -0.24, "density_g_per_cm3": 6.0, "volume_Å3_per_atom": 26.75, "volume_above_vegards_law_percent": 0.0, "mean_nearest_neighbour_distances_Å": {"Cu–Te": 2.55, "Cu–Se": 2.41, "Cd–Te": 2.82, "Cd–Se": 2.68, "Ge–Te": 2.62, "Ge–Se": 2.44}}, "ground_state": {"method": "r²SCAN+rVV10", "program": "dft", "energy_above_hull_meV_per_atom": 26}, "notes_on_the_results": {"notes": ["The gap with spin–orbit coupling is HSE06's, less the 0.18 eV that the coupling takes from r²SCAN+rVV10's gap in this cell.", "The bowing is of the gap at Γ, which is 0.74 eV in Cu2CdGeTe4 and 0.88 in Cu2CdGeSe4.", "Among measured and predicted phases the hull is of Cu3GeTe4 (I-42m), CdSe (P6_3mc) and GeTe (R-3m), and lies 16 meV per atom below the end members in this structure, from which the mixing energy is taken.", "The structure is the supercell's average, in Cu2CdGeTe4's symmetry, and the atoms lie up to 0.24 Å from its sites. A learned potential took the relaxation's first steps, and DFT finished it."]}, "run_times": {"this_property": ["r²SCAN+rVV10 single point, 6 runs (8 atoms): from 6 s (36 k-points, spin-polarised) to 19 s (200 k-points) on 4 vCPUs, summing to 72 s.", "r²SCAN+rVV10 relaxation (8 atoms, 75 k-points, 5 steps): 19 s on 4 vCPUs (Intel Xeon).", "r²SCAN+rVV10 single point with band energies, 4 runs (8 atoms, 5×5×5 k-mesh): from 13 s (bands at 7 k-points) to 24 s (bands at 70 k-points) on 4 vCPUs, summing to 72 s.", "r²SCAN+rVV10+SOC single point with band energies (8 atoms, 75 k-points, bands at 9 k-points): 59 s on 4 vCPUs (Intel Xeon Platinum 8488C).", "r²SCAN+rVV10+SOC single point with density of states (8 atoms, 75 k-points, 600-point k-mesh for the density of states): 3.8 min on 4 vCPUs (Intel Xeon 6975P-C).", "The learned potential PET-MAD, first guess at the structure, which DFT may not use (8 atoms): 10 s on 4 vCPUs (AMD EPYC).", "r²SCAN+rVV10 single point, 7 runs (8 atoms): from 17 s (75 k-points, spin-polarised, light settings) to 43 s (200 k-points) on 4 vCPUs (Intel Xeon), summing to 3.1 min.", "r²SCAN+rVV10 relaxation (8 atoms, 5×5×5 k-mesh, 5 steps): 44 s on 4 vCPUs (Intel Xeon).", "r²SCAN+rVV10 relaxation (80 atoms, 2×2×2 k-mesh, 5 steps): 2.9 min on 16 vCPUs (Intel Xeon).", "r²SCAN+rVV10 single point with band energies, 5 runs (8 atoms): from 8 s (10 k-points, bands at 2 k-points) to 38 s (147 k-points, bands at 70 k-points) on 4 vCPUs (Intel Xeon), summing to 92 s.", "r²SCAN+rVV10 single point with band energies (80 atoms, 1 k-point, bands at 2 k-points): 30 s on 16 vCPUs (Intel Xeon).", "The learned potential PET-MAD, relaxations of the shaken end members, with the choice of their supercell (80 atoms): 49 s on 4 vCPUs (AMD EPYC).", "HSE06 single point with band energies, 4 runs (8 atoms, bands at 2 k-points): from 12 s (10 k-points) to 33 s (75 k-points) on 16 vCPUs, summing to 74 s.", "icet and the learned potential PET-MAD, search for a special quasirandom structure, and its relaxation to start DFT from (80 atoms): 42 s on 4 vCPUs (AMD EPYC).", "r²SCAN+rVV10+SOC single point with band energies, 2 runs (8 atoms, 10 k-points, bands at 2 k-points): 20 to 25 s each on 4 vCPUs (Intel Xeon).", "r²SCAN+rVV10+SOC single point with band energies (80 atoms, 1 k-point, bands at 1 k-point): 91 s on 16 vCPUs (Intel Xeon).", "HSE06 single point with unfolded bands (80 atoms, 1 k-point, bands at 2 k-points): 29 min on 32 vCPUs (Intel Xeon).", "Together these used 18 vCPU-hours.", "Of these, the runs added for a random alloy's supercell (methods run: r²SCAN+rVV10, a learned potential, HSE06, r²SCAN+rVV10+SOC) used 18 vCPU-hours.", "A calculation may also rest on runs that weren't added for it.", "Its runs, timed or not, include those on its pure end members."]}}